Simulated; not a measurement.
{"formula": "ZnCoIrO6", "space_group": "P-31c", "property": "band gap", "method": {"name": "HSE06, without phonons or spin–orbit coupling", "program": "dft", "known_error": "In our one test on a magnet of a 4d or 5d metal HSE06's gap was about 2 eV wider than the measured one, and in 44 magnetic insulators of 3d metals it missed by 0.7 eV on average."}, "notes": ["Whether the gap is direct is judged in the zone of the magnetic cell, which is twice as large as the crystal's primitive cell and folds its bands.", "If this gap lies between the filled and the empty d levels of Co, HSE06 may overstate it, since in pyrite it sets such levels over 1 eV farther apart than GW does (Zhang and Jiang, 2021, Front. Chem. 9, 747972).", "HSE06 with spin–orbit coupling isn't set up here for magnets.", "Spin–orbit coupling, which is left out, may change this gap.", "An atomic sphere holds only a third to three quarters of a 4d or 5d ion's spin.", "The remaining notes are on the crystal's structure and ground state.", "The magnetic orders were compared without spin–orbit coupling, which is strong on Ir, and can change which is lowest.", "r²SCAN+U can choose the wrong magnetic order, or give one to a crystal that really has none."], "caution": "Some of these results are doubtful; see the notes after them.", "structure": {"cell": {"a": 4.916, "c": 8.726}, "sites": [["Zn", "2b", 0, 0, 0], ["Co", "2c", "1/3", "2/3", 0.25], ["Ir", "2d", "2/3", "1/3", 0.25], ["O", "12i", 0.0038, 0.358, 0.132]], "relaxed_in": "r²SCAN+U (U = 2.3 eV on Co)", "starting_structure": "a calculated one from the Alexandria database"}, "values": {"band_gap_eV": 0.27, "gap_type": "indirect", "least_direct_gap_eV": 0.45, "band_gap_with_spin_orbit_eV": null, "sizes_of_the_largest_moments_within_atomic_spheres_μB": {"Ir": 0.86, "O": 0.3, "Co": 0.14}}, "ground_state": {"method": "r²SCAN+U", "program": "dft", "energy_above_hull_meV_per_atom": 133, "band_gap_eV": 0.0, "band_gap_with_spin_orbit_eV": 0.0, "magnetic_order": "antiferromagnetic"}, "notes_on_the_results": {"notes": ["HSE06 can hold up moments and open a false gap in a compound of a 4d or 5d metal that is really a metal, as many ruthenates and molybdates are.", "The remaining notes are on the crystal's structure and ground state.", "In its magnetic order, a distortion strains the crystal by up to 0.3% and shifts atoms by up to 0.02 Å, which is averaged out in the structure that is given.", "The crystal comes out as a metal with its U, which suits insulators: a U favours moments, and an order of charges or orbitals that would open a gap can be missed."]}, "run_times": {"this_property": ["HSE06 single point with band energies, 3 runs (36 atoms, 54 k-points, spin-polarised): from 2.2 min (bands at 5 k-points) to 2.7 min (bands at 13 k-points) on 32 vCPUs (AMD EPYC), summing to 7.6 min.", "PBEsol+U single point, 4 runs (36 atoms, 12 k-points, spin-polarised): 14 to 27 s each on 4 vCPUs (AMD EPYC), summing to 85 s.", "PBEsol+U search for the lowest filling of the orbitals (36 atoms, 12 k-points, spin-polarised, light settings): 14 min on 4 vCPUs (AMD EPYC).", "Together these used 5.1 vCPU-hours."]}}